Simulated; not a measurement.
{"formula": "K2Te", "space_group": "Fm-3m", "property": "point defect", "of": {"defect": "Te vacancy"}, "method": {"name": "DD-RSH-CAM supercell at one k-point, with the atoms held where r²SCAN+rVV10 left them after a search in PBEsol, and corrected for its size", "program": "VASP 6.6.1, with our DFT code for the band gap and the permittivities, and pydefect 0.10.1 for the correction", "known_error": "Seven anion vacancies' levels were 0.2 eV from measured ones on average."}, "notes": ["Charges from +2 to 0 were calculated, in a supercell of 48 atoms whose images lie 14.1 Å apart. There, at one mean-value k-point, away from Γ, VASP relaxed six defect structures with PBEsol, and then, with r²SCAN+rVV10, the best at each charge that the defect held. A relaxation stops, often at its first step in the second functional, once it is predicted to gain under 4 meV more in the first or 8 meV in the second, and that gain is counted. One that runs out of steps may have up to 50 meV left. The size correction (after Kumagai and Oba) uses a static permittivity of 5.4.", "The remaining notes are on the crystal's structure and ground state.", "The gap in r²SCAN+rVV10 is typically 20 to 30% too narrow, by our tests.", "With spin–orbit coupling a gap in r²SCAN+rVV10 is usually too narrow, so it needn't be nearer the real one than the gap without."], "caution": "Some of these results are doubtful; see the notes after them.", "structure": {"cell": {"a": 8.12}, "sites": [["K", "8c", 0.25, 0.25, 0.25], ["Te", "4a", 0, 0, 0]], "relaxed_in": "r²SCAN+rVV10", "starting_structure": "a measured one from the Crystallography Open Database"}, "values": {"host_band_gap_eV": 4.23, "stable_charges": [2, 1, 0], "further_charges_may_be_stable": true, "transition_levels": [{"charges": "+2/+1", "above_valence_band_eV": 1.79, "below_conduction_band_eV": 2.45}, {"charges": "+1/0", "above_valence_band_eV": 2.96, "below_conduction_band_eV": 1.27}]}, "ground_state": {"method": "r²SCAN+rVV10", "program": "our DFT code", "energy_above_hull_meV_per_atom": 0, "magnetic_order": "none"}, "notes_on_the_results": {"notes": ["VASP then ran DD-RSH-CAM on three of the defect's structures and on the perfect cell, with the atoms held. Those are the states that were stable in r²SCAN or might become so, and the hybrid hasn't tested any other charge. The valence-band top is the perfect cell's highest level, moved by r²SCAN's step from its k-point to the true top, and the gap of 4.2 eV is DD-RSH-CAM's by our DFT code. These values leave out spin–orbit coupling, which narrows the ground state's gap by 0.21 eV. DD-RSH-CAM's share of exact exchange falls from 100% at short range to 31% at long range, which is the inverse of the crystal's electronic permittivity, and is half way between at 0.5 Å.", "As the Fermi level rises through the gap, the defect's charge goes from +2 to +1, then 0. (+2/+1) lies 1.79 eV above the valence-band top and 2.45 eV below the conduction-band bottom. (+1/0) lies 2.96 eV above the valence-band top and 1.27 eV below the conduction-band bottom. No negative state was found to be stable in the gap.", "Counting from the valence-band top, the study from r²SCAN+rVV10's energies, in HSE06's gap of 3.0 eV, has (+2/+1) at 0.89 eV; (+1/0) at 2.15 eV. That puts (+2/+1) 2.10 eV and (+1/0) 0.84 eV below HSE06's conduction-band bottom.", "At a charge of +2, its 8 nearest K (at first 3.52 Å away) move about 0.45 Å outwards. At a charge of +1, with one unpaired electron and 67% of the atoms' spin on eight K, its 8 nearest K (at first 3.52 Å away) move about 0.2 Å outwards. At a charge of 0, its 8 nearest K (at first 3.52 Å away) move about 0.05 Å outwards.", "No run was made at a negative charge, since the search stops where PBEsol shows no level of the defect's own for more electrons, so such a state isn't ruled out.", "Another form of this crystal is 1 meV per atom lower, so this one may be unstable to a distortion that this supercell can't hold."]}, "run_times": {"this_property": ["Our DFT code, r²SCAN DFPT permittivity and Born charges with their ground state (3 atoms, 5×5×5 k-mesh, further k-points of its own for the field's response): 7 s on 4 vCPUs (AMD EPYC).", "Our DFT code, RPA@r²SCAN dielectric matrix at one q-point with its ground state (3 atoms, 4 k-points, 1,201 empty bands, 150 eV screening cutoff): 8 s on 16 vCPUs (Intel Xeon).", "Our DFT code, DD-RSH-CAM single point (3 atoms, 4×4×4 k-mesh): 6 s on 16 vCPUs (AMD EPYC).", "Our DFT code, DD-RSH-CAM's screened stand-in single point with band energies (3 atoms, 4×4×4 k-mesh, bands at 1 k-point): 6 s on 16 vCPUs (AMD EPYC).", "Our DFT code, r²SCAN single point, 2 runs (3 atoms): 4 s (4×4×4 k-mesh) and 4 s (7×7×7 k-mesh) on 4 vCPUs (AMD EPYC).", "Our DFT code, r²SCAN single point with band energies, 2 runs (3 atoms, 4×4×4 k-mesh): 3 s (bands at 12 k-points) and 4 s (bands at 33 k-points) on 4 vCPUs (AMD EPYC).", "Our DFT code, HSE06 single point with band energies (3 atoms, 4×4×4 k-mesh, bands at 1 k-point): 10 s on 16 vCPUs (AMD EPYC).", "Our DFT code, r²SCAN single point with band energies (3 atoms, 5×5×5 k-mesh, bands at 4 k-points): 5 s on 4 vCPUs (AMD EPYC).", "Our DFT code, r²SCAN DFPT Γ-point phonons, permittivity and Born charges with their ground state (3 atoms, 5×5×5 k-mesh, further k-points of its own for the field's response): 17 s on 4 vCPUs (AMD EPYC).", "pydefect, finite-size charge corrections, 8 runs: 2 to 3 s each on 4 vCPUs, summing to 21 s.", "Its runs, timed or not, include those on the perfect crystal, and the semilocal search for the defect's structures."]}}